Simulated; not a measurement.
{"formula": "BaAg2NiF6", "space_group": "P2_1/c", "property": "infrared spectrum", "method": {"name": "r²SCAN+U (U = 2.4 eV on Ni), from the harmonic vibrations at Γ and the Born charges, with those charges from Berry phases, and with the electronic permittivity in HSE06", "program": "dft", "known_error": "In our tests of r²SCAN on 200 measured infrared and Raman lines of 41 crystals, half of the frequencies were within 1.6% and nine in ten within 7%, soft ones worst, but no intensity was compared with a measurement; none of those tests was on a magnet."}, "notes": ["In our tests HSE06's electronic permittivity was 5% below the measured one in MnO, and 7 to 25% below PBEsol+U's in four oxides.", "By symmetry, the optical modes are 12Ag + 12Bg, seen in Raman spectra alone; and 17Au + 16Bu, seen in infrared spectra alone.", "Only a few kinds of bond are examined in naming a mode's motion, so it may also stretch others.", "The lines are at their harmonic, transverse frequencies. Stability away from Γ wasn't calculated. Intensities are areas, averaged over directions and for a mole of the formula as it's written. A relative one has the largest as 100, and is null where symmetry forbids the line. Brackets give the direction of the field that is absorbed. Only the main shares of the kinetic energy are given.", "The remaining notes are on the crystal's structure and ground state.", "In our tests on five chlorides and bromides, the gap in r²SCAN with a U was up to 1.5 eV too narrow. We have tested no fluoride, whose gap may be several eV too narrow.", "r²SCAN+U can choose the wrong magnetic order, or give one to a crystal that really has none."], "caution": "The crystal's structure or ground state is in some doubt; see the notes after the results.", "values": {"infrared_active_lines": 33, "strongest_line_cm-1": 372, "its_intensity_km_per_mol": 308, "total_intensity_km_per_mol": 1985, "highest_polar_longitudinal_frequency_cm-1": 461, "lines": [{"frequency_cm-1": 26, "symmetry": "Au (∥ b)", "relative_intensity": 4, "raman_active": false, "kinetic_energy": "Ba 38%, Ag 29%, F 26%"}, {"frequency_cm-1": 39, "symmetry": "Ag", "relative_intensity": null, "raman_active": true, "kinetic_energy": "Ag 69%, F 31%"}, {"frequency_cm-1": 43, "symmetry": "Au (∥ b)", "relative_intensity": 0, "raman_active": false, "kinetic_energy": "Ag 43%, Ba 33%, F 17%"}, {"frequency_cm-1": 44, "symmetry": "Bg", "relative_intensity": null, "raman_active": true, "kinetic_energy": "F 59%, Ag 41%"}, {"frequency_cm-1": 45, "symmetry": "Bu (⊥ b)", "relative_intensity": 11, "raman_active": false, "kinetic_energy": "Ba 53%, F 33%"}, {"frequency_cm-1": 58, "symmetry": "Bu (⊥ b)", "relative_intensity": 11, "raman_active": false, "kinetic_energy": "Ag 41%, F 31%, Ba 21%"}, {"frequency_cm-1": 66, "symmetry": "Au (∥ b)", "relative_intensity": 0, "raman_active": false, "kinetic_energy": "Ba 49%, Ag 39%"}, {"frequency_cm-1": 68, "symmetry": "Ag", "relative_intensity": null, "raman_active": true, "kinetic_energy": "Ag 69%, F 31%", "motion": "stretches Ag–F"}, {"frequency_cm-1": 69, "symmetry": "Au (∥ b)", "relative_intensity": 0, "raman_active": false, "kinetic_energy": "Ag 58%, Ba 22%"}, {"frequency_cm-1": 70, "symmetry": "Bg", "relative_intensity": null, "raman_active": true, "kinetic_energy": "Ag 82%, F 18%"}, {"frequency_cm-1": 71, "symmetry": "Ag", "relative_intensity": null, "raman_active": true, "kinetic_energy": "Ag 59%, F 41%"}, {"frequency_cm-1": 72, "symmetry": "Bu (⊥ b)", "relative_intensity": 6, "raman_active": false, "kinetic_energy": "Ag 46%, Ba 38%"}, {"frequency_cm-1": 80, "symmetry": "Bg", "relative_intensity": null, "raman_active": true, "kinetic_energy": "Ag 66%, F 34%", "motion": "stretches Ag–F"}, {"frequency_cm-1": 83, "symmetry": "Bu (⊥ b)", "relative_intensity": 5, "raman_active": false, "kinetic_energy": "Ag 54%, Ba 31%"}, {"frequency_cm-1": 92, "symmetry": "Au (∥ b)", "relative_intensity": 2, "raman_active": false, "kinetic_energy": "Ba 42%, F 30%, Ag 21%"}, {"frequency_cm-1": 93, "symmetry": "Ag", "relative_intensity": null, "raman_active": true, "kinetic_energy": "Ag 50%, F 50%"}, {"frequency_cm-1": 104, "symmetry": "Bg", "relative_intensity": null, "raman_active": true, "kinetic_energy": "Ag 80%, F 20%"}, {"frequency_cm-1": 105, "symmetry": "Bu (⊥ b)", "relative_intensity": 24, "raman_active": false, "kinetic_energy": "Ba 37%, Ag 31%, F 29%"}, {"frequency_cm-1": 118, "symmetry": "Au (∥ b)", "relative_intensity": 0, "raman_active": false, "kinetic_energy": "F 43%, Ag 31%, Ba 26%"}, {"frequency_cm-1": 126, "symmetry": "Au (∥ b)", "relative_intensity": 8, "raman_active": false, "kinetic_energy": "F 71%, Ni 16%", "motion": "stretches Ag–F"}, {"frequency_cm-1": 127, "symmetry": "Ag", "relative_intensity": null, "raman_active": true, "kinetic_energy": "F 57%, Ag 43%"}, {"frequency_cm-1": 130, "symmetry": "Bu (⊥ b)", "relative_intensity": 56, "raman_active": false, "kinetic_energy": "F 53%, Ba 21%, Ni 16%"}, {"frequency_cm-1": 136, "symmetry": "Bg", "relative_intensity": null, "raman_active": true, "kinetic_energy": "F 83%, Ag 17%", "motion": "turns NiF₆ groups"}, {"frequency_cm-1": 158, "symmetry": "Bu (⊥ b)", "relative_intensity": 14, "raman_active": false, "kinetic_energy": "F 52%, Ni 22%, Ba 15%"}, {"frequency_cm-1": 162, "symmetry": "Au (∥ b)", "relative_intensity": 27, "raman_active": false, "kinetic_energy": "F 63%, Ni 20%", "motion": "stretches Ag–F"}, {"frequency_cm-1": 163, "symmetry": "Bg", "relative_intensity": null, "raman_active": true, "kinetic_energy": "F 95%", "motion": "turns NiF₆ groups"}, {"frequency_cm-1": 169, "symmetry": "Au (∥ b)", "relative_intensity": 0, "raman_active": false, "kinetic_energy": "F 59%, Ni 19%"}, {"frequency_cm-1": 173, "symmetry": "Bu (⊥ b)", "relative_intensity": 4, "raman_active": false, "kinetic_energy": "F 76%, Ni 16%", "motion": "bends NiF₆ groups"}, {"frequency_cm-1": 175, "symmetry": "Ag", "relative_intensity": null, "raman_active": true, "kinetic_energy": "F 100%", "motion": "turns NiF₆ groups"}, {"frequency_cm-1": 177, "symmetry": "Au (∥ b)", "relative_intensity": 10, "raman_active": false, "kinetic_energy": "F 45%, Ni 36%"}, {"frequency_cm-1": 210, "symmetry": "Bu (⊥ b)", "relative_intensity": 0, "raman_active": false, "kinetic_energy": "F 53%, Ni 29%, Ag 16%", "motion": "bends NiF₆ groups"}, {"frequency_cm-1": 210, "symmetry": "Au (∥ b)", "relative_intensity": 7, "raman_active": false, "kinetic_energy": "F 73%, Ni 15%", "motion": "bends NiF₆ groups"}, {"frequency_cm-1": 224, "symmetry": "Bg", "relative_intensity": null, "raman_active": true, "kinetic_energy": "F 97%", "motion": "bends NiF₆ groups"}, {"frequency_cm-1": 229, "symmetry": "Bu (⊥ b)", "relative_intensity": 6, "raman_active": false, "kinetic_energy": "F 62%, Ni 23%", "motion": "bends NiF₆ groups"}, {"frequency_cm-1": 231, "symmetry": "Ag", "relative_intensity": null, "raman_active": true, "kinetic_energy": "F 99%", "motion": "bends NiF₆ groups"}, {"frequency_cm-1": 245, "symmetry": "Ag", "relative_intensity": null, "raman_active": true, "kinetic_energy": "F 96%", "motion": "bends NiF₆ groups"}, {"frequency_cm-1": 247, "symmetry": "Bu (⊥ b)", "relative_intensity": 58, "raman_active": false, "kinetic_energy": "F 63%, Ni 33%", "motion": "bends NiF₆ groups"}, {"frequency_cm-1": 250, "symmetry": "Au (∥ b)", "relative_intensity": 61, "raman_active": false, "kinetic_energy": "F 66%, Ni 31%", "motion": "bends NiF₆ groups"}, {"frequency_cm-1": 264, "symmetry": "Ag", "relative_intensity": null, "raman_active": true, "kinetic_energy": "F 96%", "motion": "bends NiF₆ groups"}, {"frequency_cm-1": 274, "symmetry": "Au (∥ b)", "relative_intensity": 0, "raman_active": false, "kinetic_energy": "F 63%, Ni 29%", "motion": "bends NiF₆ groups"}, {"frequency_cm-1": 276, "symmetry": "Bu (⊥ b)", "relative_intensity": 55, "raman_active": false, "kinetic_energy": "F 71%, Ni 23%", "motion": "bends NiF₆ groups"}, {"frequency_cm-1": 277, "symmetry": "Bg", "relative_intensity": null, "raman_active": true, "kinetic_energy": "F 95%", "motion": "bends NiF₆ groups"}, {"frequency_cm-1": 295, "symmetry": "Bu (⊥ b)", "relative_intensity": 1, "raman_active": false, "kinetic_energy": "F 82%, Ni 18%", "motion": "bends NiF₆ groups"}, {"frequency_cm-1": 295, "symmetry": "Ag", "relative_intensity": null, "raman_active": true, "kinetic_energy": "F 100%", "motion": "stretches Ni–F antisymmetrically"}, {"frequency_cm-1": 296, "symmetry": "Au (∥ b)", "relative_intensity": 4, "raman_active": false, "kinetic_energy": "F 90%", "motion": "bends NiF₆ groups"}, {"frequency_cm-1": 296, "symmetry": "Bg", "relative_intensity": null, "raman_active": true, "kinetic_energy": "F 100%", "motion": "bends NiF₆ groups"}, {"frequency_cm-1": 322, "symmetry": "Bu (⊥ b)", "relative_intensity": 77, "raman_active": false, "kinetic_energy": "F 77%, Ni 22%", "motion": "stretches Ni–F antisymmetrically"}, {"frequency_cm-1": 332, "symmetry": "Bg", "relative_intensity": null, "raman_active": true, "kinetic_energy": "F 99%", "motion": "stretches Ni–F antisymmetrically"}, {"frequency_cm-1": 333, "symmetry": "Ag", "relative_intensity": null, "raman_active": true, "kinetic_energy": "F 100%", "motion": "stretches Ni–F antisymmetrically"}, {"frequency_cm-1": 336, "symmetry": "Au (∥ b)", "relative_intensity": 0, "raman_active": false, "kinetic_energy": "F 69%, Ni 31%", "motion": "stretches Ni–F antisymmetrically"}, {"frequency_cm-1": 345, "symmetry": "Bg", "relative_intensity": null, "raman_active": true, "kinetic_energy": "F 99%", "motion": "stretches Ni–F antisymmetrically"}, {"frequency_cm-1": 372, "symmetry": "Au (∥ b)", "relative_intensity": 100, "raman_active": false, "kinetic_energy": "F 75%, Ni 24%", "motion": "stretches Ni–F antisymmetrically"}, {"frequency_cm-1": 373, "symmetry": "Bu (⊥ b)", "relative_intensity": 16, "raman_active": false, "kinetic_energy": "F 82%, Ni 18%", "motion": "stretches Ni–F antisymmetrically"}, {"frequency_cm-1": 416, "symmetry": "Bu (⊥ b)", "relative_intensity": 61, "raman_active": false, "kinetic_energy": "F 70%, Ni 30%", "motion": "stretches Ni–F antisymmetrically"}, {"frequency_cm-1": 420, "symmetry": "Au (∥ b)", "relative_intensity": 16, "raman_active": false, "kinetic_energy": "F 69%, Ni 30%", "motion": "stretches Ni–F antisymmetrically"}, {"frequency_cm-1": 445, "symmetry": "Bg", "relative_intensity": null, "raman_active": true, "kinetic_energy": "F 100%", "motion": "stretches Ni–F symmetrically"}, {"frequency_cm-1": 445, "symmetry": "Ag", "relative_intensity": null, "raman_active": true, "kinetic_energy": "F 100%", "motion": "stretches Ni–F symmetrically"}]}, "structure": {"cell": {"a": 5.847, "b": 6.128, "c": 10.158, "beta": 123.03}, "sites": [["Ag", "4e", 0.2766, 0.0671, 0.7528], ["Ba", "2a", 0, 0, 0], ["Ni", "2d", 0.5, 0, 0.5], ["F", "4e", 0.1511, 0.0819, 0.2907], ["F", "4e", 0.2903, 0.6601, 0.0697], ["F", "4e", 0.4413, 0.2234, 0.0861]], "relaxed_in": "r²SCAN+U (U = 2.4 eV on Ni)", "starting_structure": "a calculated one from the Alexandria database"}, "ground_state": {"method": "r²SCAN+U", "program": "dft", "energy_above_hull_meV_per_atom": 77, "magnetic_order": "ferromagnetic", "kind_of_order_is_decided_in_this_method": false}, "notes_on_the_results": {"notes": ["The Born charges, as means over directions and each element's atoms, are 1.30 for Ag, 2.77 for Ba, 2.13 for Ni and −1.25 for F. A line's dipole needn't follow from the mean Born charges, since their principal values run from −1.62 to −0.93 for F.", "The remaining notes are on the crystal's structure and ground state.", "The magnetic order is undecided, since the lowest states are too close to rank with confidence."]}, "run_times": {"this_property": ["r²SCAN+U finite-difference Γ-point phonons with their ground state (20 atoms, 60 k-points, spin-polarised): 11 min on 16 vCPUs (Intel Xeon).", "r²SCAN+U single point with Berry-phase polarisation, 31 runs (20 atoms, 100 k-points, spin-polarised): 20 to 85 s each on 16 vCPUs, summing to 24 min.", "HSE06 single point (20 atoms, 18 k-points, spin-polarised): 31 s on 16 vCPUs (Intel Xeon).", "HSE06 DFPT permittivity and Born charges with their ground state (20 atoms, 18 k-points, further k-points of its own for the field's response, spin-polarised): 3.6 min on 32 vCPUs (AMD EPYC).", "Together these used 11 vCPU-hours."]}}